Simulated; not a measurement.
{"formula": "Na3UNp2N6", "space_group": "C2/m", "property": "orbital make-up of the electronic states", "method": {"name": "r²SCAN, with Löwdin's projections of the states", "program": "our DFT code", "known_error": "In our tests on 61 crystals, our DFT code and VASP agreed within 0.05 eV on a centre and 1 point on a share nine times in ten, but another choice of orbitals often changes a share by 10 to 60% of itself, and typically moves a centre by 0.1 eV, or by 0.3 for an early metal's d and 0.7 for a metal's p."}, "notes": ["Our DFT code projects the states on free atoms' orbitals, made orthogonal by Löwdin's method, and our own script averages over energy, so counts and shares are approximate.", "A shell's centre is the mean energy of the middle 80% of its filled states, over all its element's atoms, and its marks are the means around their 10% and 90% points. Its count includes its share of the bonds, so a formally empty shell has one too.", "What a shell has below the lowest energy that is counted, as in the 2s bands of N, O and F, is left out, so its count can be short.", "Energies are from the valence-band top, and states are counted down to −12 eV. A shell may have gaps between its marks, so its centre is a mean and needn't be a level. Weight in a distant band can pull a mark far out, and the centre too.", "In reality the 5f states of U and Np are much changed by spin–orbit coupling and by correlation, which are left out, so their figures are only a rough guide.", "The shares of the highest filled and the lowest empty state are means over any states that are degenerate with them. Those within 0.3 eV can differ, since a flatter band nearby can outweigh that state.", "The rest of the states lies in shells that aren't named, such as most elements' outer s, or in no orbital, as between the atoms. Most metals' empty p shells aren't projected on, so their neighbours' counts and shares take in part of that weight.", "The d shells of U and Np are wide enough to take in part of the neighbours' states, so their weight in the filled states can be too high.", "The remaining notes are on the crystal's structure and ground state.", "A partly filled 5f shell has several states in r²SCAN, and a calculation can end in one that is up to 0.1 eV per atom above the lowest, with another gap and another ranking of the magnetic orders. In our tests, r²SCAN's volumes for metals with moments on uranium, plutonium or americium ran from 6% too small to 15% too large. In our tests against measurement, r²SCAN bound U₂N₃ too strongly, by 0.12 to 0.15 eV per atom, though it had UN's formation energy right.", "The ground state's moments on neptunium are the spins alone, without the orbital moments that spin–orbit coupling brings. The real moments on neptunium, and their order, may be quite different, and in many such metals they vanish.", "r²SCAN puts the filled 5f levels of neptunium too high and the empty ones too low, so the real gap may be much wider than r²SCAN's.", "r²SCAN can choose the wrong magnetic order, or give one to a crystal that really has none."], "caution": "The crystal's structure or ground state is in some doubt; see the notes after the results.", "structure": {"cell": {"a": 6.124, "b": 10.427, "c": 5.998, "beta": 110.93}, "sites": [["Na", "2a", 0, 0, 0], ["Na", "4g", 0, 0.3347, 0], ["U", "2d", 0, 0.5, 0.5], ["Np", "4h", 0, 0.167, 0.5], ["N", "4i", 0.2351, 0, 0.6812], ["N", "8j", 0.2201, 0.3385, 0.6847]], "relaxed_in": "r²SCAN", "starting_structure": "a calculated one from the Alexandria database"}, "values": {"filled_shells": {"U 6d": {"electrons_per_atom": 1.9, "centre_eV": -3.83, "lower_mark_eV": -4.8, "upper_mark_eV": -2.4}, "U 5f": {"electrons_per_atom": 2.6, "centre_eV": -2.41, "lower_mark_eV": -3.7, "upper_mark_eV": -0.9}, "Np 6d": {"electrons_per_atom": 1.7, "centre_eV": -3.55, "lower_mark_eV": -4.7, "upper_mark_eV": -2.1}, "Np 5f": {"electrons_per_atom": 3.8, "centre_eV": -1.36, "lower_mark_eV": -3.1, "upper_mark_eV": -0.2}, "N 2p": {"electrons_per_atom": 3.8, "centre_eV": -3.02, "lower_mark_eV": -4.4, "upper_mark_eV": -1.8}}, "shares_within_0.3_eV_of_the_valence_band_top_percent": {"Np 5f": 73, "U 5f": 11, "N 2p": 11, "Np 6d": 2, "U 6d": 1, "the rest": 3}, "shares_within_0.3_eV_of_the_conduction_band_bottom_percent": {"Np 5f": 59, "U 5f": 29, "N 2p": 6, "Np 6d": 3, "U 6d": 1, "the rest": 2}, "shares_of_the_highest_filled_state_percent": {"Np 5f": 77, "N 2p": 16, "U 6d": 3, "Np 6d": 2, "the rest": 2}, "shares_of_the_lowest_empty_state_percent": {"Np 5f": 46, "U 5f": 40, "Np 6d": 6, "N 2p": 5, "the rest": 2}, "other_spins_edge_below_the_valence_band_top_eV": 1.26, "other_spins_edge_above_the_conduction_band_bottom_eV": 0.54, "top_and_bottom_have_opposite_spins": false}, "ground_state": {"method": "r²SCAN", "program": "our DFT code", "energy_above_hull_meV_per_atom": 22, "magnetic_order": "ferromagnetic", "kind_of_order_is_decided_in_this_method": false}, "notes_on_the_results": {"notes": ["The remaining notes are on the crystal's structure and ground state.", "The magnetic order is undecided, since the lowest states are too close to rank with confidence."]}, "run_times": {"this_property": ["Our DFT code, r²SCAN single point with density of states (12 atoms, 7×7×7 k-mesh, 1,210-point k-mesh for the density of states, spin-polarised): 2.6 min on 16 vCPUs (Intel Xeon)."]}}